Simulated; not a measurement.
{"formula": "LaSe3", "space_group": "Cmcm", "property": "plasma frequency and Fermi velocity", "method": {"name": "r²SCAN+rVV10", "program": "The DFT code and BoltzTraP2 26.3.1", "known_error": "In our tests on 28 metals, its plasma frequencies missed the measured ones by 13% in the median and were mostly too high, most of all in the magnets Fe and FeSn, at 1.7 and 2.6 times the measured."}, "notes": ["BoltzTraP2 interpolated the bands from 1209 irreducible k-points. The sums over the Fermi surface are at 300 K, without spin–orbit coupling. The plasma frequency is Drude's, unscreened. All electrons are taken to have one mean free path λ, which isn't calculated. Correlations that make electrons heavier are left out."], "caution": "The crystal's structure or ground state is in some doubt; see the notes after the results.", "values": {"plasma_frequency_eV": 6.3, "rms_fermi_velocity_1e5_m_per_s": 14.6, "resistivity_times_mean_free_path_1e-16_ohm_m2": 18.1, "lowest_plasma_frequency_eV": 0.45, "highest_plasma_frequency_eV": 7.73, "resistivity_times_mean_free_path_along_best_axis_1e-16_ohm_m2": 12.1, "resistivity_times_mean_free_path_along_worst_axis_1e-16_ohm_m2": null}, "structure": {"cell": {"a": 4.017, "b": 25.146, "c": 4.028}, "sites": [["La", "4c", 0, 0.1688, 0.25], ["Se", "4c", 0, 0.2954, 0.25], ["Se", "4c", 0, 0.5699, 0.25], ["Se", "4c", 0, 0.9302, 0.25]], "relaxed_in": "r²SCAN+rVV10", "starting_structure": "a calculated one from the Alexandria database"}, "ground_state": {"method": "r²SCAN+rVV10", "program": "dft", "energy_above_hull_meV_per_atom": 85, "magnetic_order": "none"}, "notes_on_the_results": {"notes": ["The plasma frequency is 7.73 eV along c, 7.70 along a and 0.45 along b, with a root mean square of 6.30. On their own k-mesh, these sums have 0.18 states per eV and atom at the Fermi level.", "The resistivity times λ is 12.1 × 10⁻¹⁶ Ω m² along c, 12.1 along a and 3200 along b, with a harmonic mean of 18.1. A product of over 999 isn't given as a value, since it is only rough, and the k-mesh's noise can make it far too low.", "The remaining notes are on the crystal's structure and ground state.", "Learned potentials relaxed some other structures of this formula and put them higher, and DFT didn't calculate them, so one may still be lower."]}, "run_times": {"this_property": ["r²SCAN+rVV10 single point with band energies, 7 runs (8 atoms, 240 k-points): from 10 s (bands at 96 k-points) to 33 s (bands at 1,209 k-points) on 16 vCPUs (AMD EPYC), summing to 2.1 min.", "BoltzTraP2, band interpolation and Boltzmann transport, 4 runs (8 atoms): from 9 s (6 bands, 495 irreducible k-points) to 18 s (6 bands, 1,209 irreducible k-points) on 4 vCPUs (AMD EPYC), summing to 50 s.", "Together these used 37 vCPU-minutes."]}}